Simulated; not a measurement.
{"formula": "Tl4PbPu3O12", "space_group": "Im-3m", "property": "magnetic ordering temperature, exchange couplings and magnons", "method": {"name": "r²SCAN+U (U = 1 eV on Pu) fit to collinear orders' energies, with a classical Monte Carlo", "program": "The DFT code and UppASD 6.0.2", "known_error": "Our tests had too few crystals with such spins to give its error."}, "notes": ["These values belong to the calculated collinear order, which may well not be the real one, and another order would have others.", "The couplings are from the energies of collinear orders, with the relaxed crystal held. 12 runs were made, in cells of up to 40 atoms. The k-meshes have 18 to 27 points. The order's distortion, which is averaged out of the structure, is left out of these runs too. It lowers the calculated order, so the model can understate that order's stability and its ordering temperature.", "The Curie–Weiss temperature is much rougher than an ordering temperature, and can have the wrong sign where couplings compete.", "With the same couplings, quantum spins S would have mean-field and Curie–Weiss temperatures (S + 1)/S times as large as these classical ones.", "With a U the couplings and magnons may still be too strong. Classical spins order too low, which can hide that in the temperature.", "The remaining notes are on the crystal's structure and ground state.", "With spin–orbit coupling a gap in r²SCAN+U is usually too narrow, so it needn't be nearer the real one than the gap without.", "r²SCAN+U can choose the wrong magnetic order, or give one to a crystal that really has none."], "caution": "Some of these results are doubtful; see the notes after them.", "values": {"neel_temperature_K": null}, "structure": {"cell": {"a": 8.713}, "sites": [["Tl", "8c", 0.25, 0.25, 0.25], ["Pb", "2a", 0, 0, 0], ["Pu", "6b", 0, 0.5, 0.5], ["O", "12d", 0.25, 0, 0.5], ["O", "12e", 0.2816, 0, 0]], "relaxed_in": "r²SCAN+U (U = 1 eV on Pu)", "starting_structure": "a calculated one from the Alexandria database"}, "ground_state": {"method": "r²SCAN+U", "program": "dft", "energy_above_hull_meV_per_atom": 178, "magnetic_order": "antiferromagnetic"}, "notes_on_the_results": {"notes": ["Because of the f moments of Pu, none of the figures below is given as a value.", "They are fitted to E = −Σ J e·e over pairs of unit vectors, so a positive J favours parallel spins. There are 5 couplings, out to 8.7 Å, which take in those of longer bonds. Of the couplings, 2 are too small to tell from none, and taken as none. The fit misses the energies by 0.19 meV per spin, where those energies span 17 meV per spin. So large a misfit could hide weak couplings that matter, so the results are rough. The spins are Pu 2.0 μB, by the orders' net moments. Spin–orbit coupling is left out, and the functional describes the f moments of Pu badly, so what follows may be far from the truth.", "The chief couplings in meV, each with the first atom's number of such neighbours and how their spins lie: Pu–Pu +4.19 (4 at 4.36 Å, 33% opposed), −0.40 (8 at 6.16 Å, half opposed), −3.26 (2 at 8.71 Å, 67% opposed).", "All of one atom's couplings add up to: Pu +7.76 meV. In such a sum each counts as positive where it favours this order. In the model, parallel spins lie 0.36 meV per spin above this order, with the structure held.", "Cooled in UppASD, the model ends in another collinear order, 3.6 meV per spin below this order. That gain is 47.9% of the cooled state's energy. In that state the Pu–Pu pairs at 4.36 Å that are opposed in this order have a mean cosine of +0.50, and the Pu–Pu pairs at 4.36 Å that are parallel in this order have a mean cosine of +0.50.", "In a classical Monte Carlo (UppASD) the cooled state orders at 25 K, against 58 K in mean field. That state isn't the collinear order that was calculated. The order's stiffness depends on distant couplings, which stand in for all longer ones, so the Monte Carlo's figure is rough. The Curie–Weiss temperature is +27 K for these classical spins.", "The remaining notes are on the crystal's structure and ground state.", "The ground state's moments on plutonium are the spins alone, without the orbital moments that spin–orbit coupling brings. The real moments on plutonium, and their order, may be quite different, or they may vanish.", "An order of the f orbitals shifts atoms by up to 0.09 Å, which is averaged out in the structure that is given.", "The ground state's band edges weren't searched for again with spin–orbit coupling, so its gap with that may be too wide."]}, "run_times": {"this_property": ["r²SCAN+U single point, 10 runs (40 atoms, spin-polarised): from 1.9 min (3×3×3 k-mesh) to 4.7 min (18 k-points) on 16 vCPUs (Intel Xeon), summing to 31 min.", "r²SCAN+U single point, 2 runs (20 atoms, 3×3×3 k-mesh, spin-polarised): 3.7 to 7.0 min each on 4 vCPUs (Intel Xeon).", "UppASD, classical Heisenberg Monte Carlo temperature scan with the model's ground state (6 spins and 42 couplings per cell, supercells of some thousands of spins): 29 s on 16 vCPUs (AMD EPYC).", "Together these used 9.1 vCPU-hours."]}}